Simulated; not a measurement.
{"formula": "Sr6ZrO8", "space_group": "Fm-3m", "property": "Seebeck coefficient against doping and temperature", "of": {"carriers": "holes"}, "method": {"name": "Boltzmann equation at a constant relaxation time, on HSE06's bands with spin–orbit coupling, as our own script fitted them to its levels and r²SCAN's", "program": "The DFT code and BoltzTraP2 26.3.1"}, "notes": ["BoltzTraP2 interpolated the bands from 53 k-points that symmetry leaves distinct, and misses further points near the edges by about 2 meV.", "Each mass is that of one parabolic band with as many holes and the same conductivity or Seebeck coefficient.", "While one sign of carrier conducts, the coefficient depends on how the relaxation time changes with energy, and not on its length. The second set of values has scattering in proportion to the density of states, which in doped crystals missed measurements by more, nearly always falling short, and sometimes had the wrong sign.", "Doping only moves the Fermi level in the static crystal's bands, which is crude at 10²¹ per cm³. Phonon drag and polarons are left out, and whether the crystal can be so doped or so heated isn't calculated.", "The remaining notes are on the crystal's structure and ground state.", "The gap in r²SCAN is typically 20 to 30% too narrow, by our tests."], "caution": "Some of these results are doubtful; see the notes after them.", "structure": {"cell": {"a": 10.145}, "sites": [["Sr", "24d", 0, 0.25, 0.25], ["Zr", "4a", 0, 0, 0], ["O", "8c", 0.25, 0.25, 0.25], ["O", "24e", 0.211, 0, 0]], "relaxed_in": "r²SCAN", "starting_structure": "a calculated one from the Alexandria database"}, "values": {"net_doping_per_cm3": [1e+18, 1e+19, 1e+20, 1e+21], "seebeck_coefficient_microvolt_per_K": {"300 K": [774, 576, 378, 185], "600 K": [845, 647, 449, 252], "900 K": [889, 691, 493, 296]}, "seebeck_coefficient_with_scattering_by_density_of_states_microvolt_per_K": {"300 K": [723, 525, 328, 140], "600 K": [811, 613, 415, 221], "900 K": [865, 667, 468, 273]}, "conductivity_over_relaxation_time_1e18_per_ohm_m_s": {"300 K": [0.012, 0.12, 1.1, 11], "600 K": [0.0076, 0.076, 0.76, 7.2], "900 K": [0.0059, 0.059, 0.58, 5.6]}, "fermi_level_below_the_valence_band_top_eV": {"300 K": [-0.17, -0.12, -0.05, 0.01], "600 K": [-0.41, -0.29, -0.17, -0.05], "900 K": [-0.66, -0.48, -0.3, -0.12]}, "conductivity_mass_in_electron_masses": {"300 K": [2.4, 2.4, 2.5, 2.7], "600 K": [3.7, 3.7, 3.7, 3.9], "900 K": [4.8, 4.8, 4.8, 5.0]}, "seebeck_mass_in_electron_masses": {"300 K": [8.8, 8.8, 8.8, 8.4], "600 K": [7.6, 7.6, 7.6, 7.5], "900 K": [7.1, 7.1, 7.1, 7.1]}, "highest_power_factor_over_relaxation_time_1e10_W_per_m_K2_s": {"300 K": 36, "600 K": 46, "900 K": 49}, "doping_at_that_power_factor_per_cm3": {"300 K": 1e+21, "600 K": 1e+21, "900 K": 1e+21}, "seebeck_coefficient_at_that_power_factor_microvolt_per_K": {"300 K": 185, "600 K": 252, "900 K": 296}, "gap_of_these_bands_eV": 5.29}, "ground_state": {"method": "r²SCAN", "program": "dft", "energy_above_hull_meV_per_atom": 19, "magnetic_order": "none"}, "notes_on_the_results": {"notes": ["The bands are r²SCAN's, corrected by a fit to HSE06's own levels at 33 k-points. Near the edges the fit misses a point that is left out of it by about 3 meV, on average.", "The bands have a gap of 5.29 eV, against a gap of 4.32 eV in r²SCAN with spin–orbit coupling.", "Within 0.3 eV of their top, the valence bands have maxima at X (one valley), at Γ (one valley, shared by 2 bands), at X (3 valleys, 0.01 eV lower), at Γ (one valley, 0.06 eV lower) and further off at other points. Valleys with a barrier of under 15 meV between them count as one.", "The highest power factor is sought among the dopings of 10¹⁷ to 10²¹ per cm³ that give the coefficient the carriers' own sign, and leave the Fermi level within 0.5 eV of the gap. At 300, 600 and 900 K it is still rising at one of those limits."], "on_the_method": {"known_error": "In our only tests with gaps over 1 eV in r²SCAN, on three oxides and TiCoSb, whose gaps reach 2.2 eV, it fell short of all 14 measured coefficients, typically by a third."}}, "run_times": {"this_property": ["r²SCAN+SOC single point with band energies, 5 runs (15 atoms, 4×4×4 k-mesh): from 8 s (bands at 2 k-points) to 31 s (bands at 59 k-points) on 16 vCPUs (AMD EPYC), summing to 73 s.", "Gaussian-process model of a hybrid's correction to the bands, 3 runs: 2 s each on 4 vCPUs (AMD EPYC), summing to 6 s.", "HSE06+SOC single point with band energies, 2 runs (15 atoms, 16 k-points, light settings): 1.7 min (bands at 12 k-points) and 2.8 min (bands at 18 k-points) on 16 vCPUs (AMD EPYC).", "BoltzTraP2, band interpolation and Boltzmann transport (15 atoms, 20 bands, 53 irreducible k-points): 9 s on 4 vCPUs (AMD EPYC).", "BoltzTraP2, band interpolation and search for valleys (15 atoms, 20 bands, 53 irreducible k-points): 3 s on 4 vCPUs (AMD EPYC).", "Together these used 92 vCPU-minutes."]}}